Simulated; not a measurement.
{"formula": "BaBPO5", "space_group": "P3_221", "property": "spin–orbit splittings at the band edges", "method": {"name": "r²SCAN with spin–orbit coupling", "program": "dft", "known_error": "In our tests on 11 semiconductors with no atom heavier than tellurium, r²SCAN's split-off energies were typically 5% under the measured ones (in Carrier and Wei, arXiv:cond-mat/0403409), while its gaps are usually too narrow, and its spin splittings have had only one test against measurement (Sakano et al., arXiv:1205.3005)."}, "notes": ["The bands, and so the gap, were made self-consistent with spin–orbit coupling, with no atom moved.", "The remaining notes are on the crystal's structure and ground state.", "The gap in r²SCAN is typically 20 to 30% too narrow, by our tests."], "structure": {"cell": {"a": 7.136, "c": 6.996}, "sites": [["Ba", "3a", 0.3939, 0, "2/3"], ["B", "3a", 0.9068, 0, "2/3"], ["P", "3b", 0.389, 0, "1/6"], ["O", "3b", 0.9596, 0, "1/6"], ["O", "6c", 0.1391, 0.3217, 0.9632], ["O", "6c", 0.1432, 0.5702, 0.7006]], "relaxed_in": "r²SCAN", "starting_structure": "a measured one from the Crystallography Open Database"}, "values": {"r²SCAN_gap_without_the_coupling_eV": 6.4, "r²SCAN_gap_with_the_coupling_eV": 6.4, "valence_top_at": "Γ", "conduction_bottom_at": "Γ", "valence_spin_splitting_meV": 0, "valence_spin_splitting_coefficient_α_eV_Å": "under 0.05", "conduction_spin_splitting_meV": 0, "conduction_spin_splitting_coefficient_α_eV_Å": "under 0.05"}, "ground_state": {"method": "r²SCAN", "program": "dft", "energy_above_hull_meV_per_atom": 0, "magnetic_order": "none"}, "notes_on_the_results": {"notes": ["Without the coupling, neither edge is a threefold level that lies clear of the other bands, so no split-off energy is given.", "Spins at the valence edge: the band's two branches lie within 1 meV of each other. Near Γ they have no splitting that is linear in k, or one with a coefficient under 0.05 eV Å.", "Spins at the conduction edge: the band's two branches lie within 1 meV of each other. Near Γ they have no splitting that is linear in k, or one with a coefficient under 0.05 eV Å."]}, "run_times": {"this_property": ["r²SCAN+SOC single point with band energies (24 atoms, 48 k-points, with a search for the band edges): 5.1 min on 16 vCPUs (AMD EPYC)."]}}